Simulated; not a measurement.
{"material": "amorphous Dy₀.₈Al₀.₂O₁.₀₉N₀.₂₇ on InGaAs₂", "family": "amorphous insulators on silicon, germanium and other cubic channels", "design": {"channel": "InGaAs2", "host": "Dy", "guest": "Al", "share": 0.2, "nitrogen": 0.2}, "what": "band alignment of amorphous Dy₀.₈Al₀.₂O₁.₀₉N₀.₂₇ and InGaAs₂(001), as the mean of 10 stacks", "method": "A stack is periodic, with two abrupt interfaces on InGaAs₂(001), and has no native oxide, interlayer, hydrogen or fixed charge. Both of the channel's faces end in Ga and In. The insulator has just enough extra anions to take the electrons of the faces' cut bonds. The channel is an unstrained, ordered cell of eight atoms, and not a random alloy. The insulator was melted and quenched between the faces by the learned potential PET-MAD, with every mass set to 25 u, under restraints that keep the channel whole, its back bonds free of anions, the anions apart and the film unpolarised. Then r²SCAN relaxed it for up to about eight steps at one k-point, with the channel's inner planes held, and lined up the two sides by the potentials at their atoms. The insulator's edges are medians over 6 cells of the glass alone, which PET-MAD quenched and r²SCAN relaxed. They are from PBE0 with 1/ε∞ of exact exchange, in one snapshot of PET-MAD's zero-point and 300 K vibrations. The channel's edges are HSE06's at r²SCAN's lattice, with the valence edge raised as spin–orbit coupling raises r²SCAN's. The code is our DFT code, but for the channel's lattice and spin–orbit shift and the glass's ε∞, which are VASP's. The optical permittivity is from r²SCAN in VASP.", "check_against_measurements": {"summary": "This method failed its check, against internal photoemission from one group on 12 channels and photoemission from seven groups on silicon. Between channels, a change in the insulator's conduction edge over the channel's valence edge was 0.68 eV off (root mean square), where 0.5 was allowed and predicting no change gives 0.70. A change of insulator was 0.69 eV off for electrons, against 0.64, and 0.87 for holes, against 0.92. Without silica, both were about twice as far off as predicting no change. Against internal photoemission, the conduction edges of insulators other than silica lay 0.5 eV too low on silicon, on average, and 0.5 eV too high on germanium. Barriers for holes were 0.7 eV too high on average, and Al₂O₃'s and HfO₂'s on silicon 0.9 to 2.3 eV too high. Nine of the alloy channels weren't compared, SiGe among them. The channel's gap, which the barrier for electrons subtracts, is unchecked, as are the density, the permittivity and the bonds.", "properties": {}}, "known_limit": "Where our DFT code holds a lanthanide's 4f shell in the core, it uses pslibrary's PAW files with an added f projector. That projector was set by agreement with VASP, so a repeat in VASP isn't wholly independent.", "caveats": ["The potential feels no long-range field, and it sets where the ions near the interface end up, and so the interface's dipole. Melting eight pairs again in r²SCAN moved their mean barriers by up to 0.7 eV, and the standard errors leave that out.", "A stack has a gap if r²SCAN gives it over 0.3 eV at its one k-point. The others are averaged in, and the mean is unsound if they are the majority.", "The learned potential treated Dy as Y. DFT has Dy with its 4f shell in the core, so the edges leave out any 4f levels.", "By our own rule, a cell is partly crystallised if its cations' strongest Bragg peak is over half a perfect crystal's. Glassy ones have 0.15 to 0.4 of it, and some lie between.", "The hybrid's gaps of these glasses can miss those of real films by about 2 eV either way. Silica's is 9.9 eV against a measured 8.9 (Afanas'ev and Stesmans, 2000)."], "percent_of_stacks_with_a_gap": 100.0, "channel_gap_ev": 0.52, "values": {"electron_barrier_ev": 2.223, "hole_barrier_ev": 1.313, "insulator_gap_ev": 4.056, "density_g_cm3": 7.362, "optical_permittivity": 4.083}, "standard_errors_of_sampling": {"electron_barrier_ev": 0.097, "hole_barrier_ev": 0.094, "insulator_gap_ev": 0.056, "density_g_cm3": 0.049, "optical_permittivity": 0.034}, "standard_deviation_between_stacks_ev": 0.231, "with_the_glass_edges_from": {"r2scan": {"electron_barrier_ev": 1.715, "hole_barrier_ev": 0.514}, "hse06": {"electron_barrier_ev": 1.995, "hole_barrier_ev": 1.004}, "dielectric_dependent_pbe0_at_rest": {"electron_barrier_ev": 2.324, "hole_barrier_ev": 1.36}}, "partly_crystallised_but_counted_with_the_rest": {"stacks": "0 of 10", "cells_of_the_glass": "0 of 6"}, "definitions": "The barrier for holes is the channel's valence edge less the insulator's, and that for electrons is the insulator's conduction edge less the channel's. By our own rule, the glass's valence edge passes over one filled level for every 20 anions, which in oxides usually puts it 0.2 to 0.7 eV under the highest, and with nitrogen can put it further. Its conduction edge passes over up to as many empty levels that are spread over fewer than ten atoms.", "run_times": ["r²SCAN and HSE06 on the channel's crystal in our DFT code (8 atoms): 279 s on 16 vCPUs (AMD EPYC).", "melt, quench and vibrations of the glass with PET-MAD, 6 runs (104 atoms): 2,412 to 2,528 s each on 4 vCPUs (AMD EPYC).", "r²SCAN relaxation of the glass in our DFT code, 6 runs (104 atoms): 136 to 326 s each on 16 vCPUs (AMD EPYC, Intel Xeon).", "levels of the glass in our DFT code, once with HSE06 and twice with dielectric-dependent PBE0, 6 runs (104 atoms): 237 to 625 s each on 16 vCPUs (AMD EPYC, Intel Xeon).", "melt and quench of the insulator on the channel with PET-MAD, 10 runs (241 atoms): 573 to 3,084 s each on 16 vCPUs (AMD EPYC, Intel Xeon).", "r²SCAN relaxation of the stack in our DFT code, 10 runs (241 atoms): 397 to 1,240 s each on 16 vCPUs (AMD EPYC, Intel Xeon)."]}